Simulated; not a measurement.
{"formula": "Sc2MoRu5B2", "space_group": "P4/mbm", "property": "optical response and colour of a metal", "method": {"name": "r²SCAN", "program": "dft", "known_error": "In our tests on 21 metals, its reflectance near 633 nm missed the measured one by 4 percentage points in the median, but by 19 to 28 in copper, TiN and AuAl₂, and in an earlier test by 38 in VN."}, "notes": ["The spectrum is that of independent particles, without local fields or spin–orbit coupling. The free electrons' damping isn't calculated, but taken as 0.1 eV. The transitions between bands are smeared by 0.1 eV, and their lifetimes, which would smooth peaks and dips, are left out.", "A reflectance is a flat surface's at normal incidence, and the colour is that of its mirror reflection in daylight. They and ε are means over polarisations. The film is free-standing and has that mean ε, and the sunlight is AM1.5G. The sphere is far smaller than the wavelength, and a value for a range is a mean over photon energy.", "The lowest plasmon is taken as the first energy at which ε₁ rises through zero with an ε₂ under 2, or under 5 if that zero is sharp. The strongest peak of energy loss can lie far higher. Over 8 eV ε₁ often grazes zero, so the plasmon can be many eV wide, and another zero could have counted. Its energy hasn't been tested against measurement."], "structure": {"cell": {"a": 9.384, "c": 3.028}, "sites": [["Sc", "4g", 0.1743, 0.6743, 0], ["Mo", "2a", 0, 0, 0], ["Ru", "2c", 0, 0.5, 0.5], ["Ru", "8j", 0.0713, 0.2147, 0.5], ["B", "4g", 0.3791, 0.8791, 0]], "relaxed_in": "r²SCAN", "starting_structure": "a calculated one from the Alexandria database"}, "values": {"unscreened_plasma_energy_of_free_electrons_eV": 3.63, "least_unscreened_plasma_energy_over_polarisations_eV": 2.67, "polarisation_of_plasmon_and_onset": "along c", "lowest_plasmon_eV": 17.12, "interband_onset_eV": null, "reflectance_percent": {"450 nm": 57, "550 nm": 58, "633 nm": 56, "650 nm": 56}, "permittivity_at_633_nm": {"ε1": 16, "ε2": 32}, "interband_ε2": {"0.5 eV": 32, "0.75 eV": 35, "1 eV": 28, "1.25 eV": 23, "1.5 eV": 24, "2 eV": 32, "3 eV": 26, "5 eV": 12}, "colour_CIELAB": {"L*": 81, "a*": -1, "b*": 1, "C*": 1}, "sunlight_absorbed_by_an_opaque_piece_percent": 43, "daylight_through_a_10_nm_film_percent": 13, "width_of_hyperbolic_range_eV": 0.0, "absorption_of_a_small_sphere_in_water_um2_per_um3": {"400 to 700 nm": 8.0, "700 to 1350 nm": 3.8}, "mean_interband_ε2_from_800_to_2500_nm": 29}, "ground_state": {"method": "r²SCAN", "program": "dft", "energy_above_hull_meV_per_atom": 0, "magnetic_order": "none"}, "notes_on_the_results": {"notes": ["The free electrons' plasma energy is 3.63 eV (2.7 across c and 5.0 along c). The plasmon is given for light polarised along c, where the crystal conducts best. That polarisation's ε₁ first rises through zero at 1.02 eV, but with an ε₂ of 21 that is too damped to count as a plasmon. The lowest zero that is sharp, or has little loss, is the plasmon at 17.12 eV.", "Up to 8 eV, the mean ε₂ of the transitions between bands has a local peak of 33 at 2.1 eV. For light polarised along c, the ε₂ of the transitions between bands is already over 1 at 0.3 eV, the lowest energy that is looked at, so no onset is given. A clear window, in which it stays under 1 just above the plasmon, is looked for only where the plasmon lies under 5 eV.", "The absorption of a small sphere of it in water has no strong, clear peak between 0.5 and 5 eV, but rises to 44 μm² per μm³ by 5 eV. The sphere's plasmon needs ε₁ near −3.5 and a small ε₂.", "From 0.47 eV to 1.01 eV, ε₁ is negative for one polarisation and positive for another, and that is the widest of several such stretches. But to count as hyperbolic it has to be larger in size than ε₂ in both, and no such range is 0.05 eV wide. Within that stretch it comes nearest at 0.61 eV, where ε is 17 + 46i across c and −47 + 25i along c."]}, "run_times": {"this_property": ["r²SCAN single point with independent-particle optics (20 atoms, 224 k-points, 112-point k-mesh for the optics, 288 bands, k·p interpolation between the k-points): 4.0 min on 4 vCPUs (Intel Xeon)."]}}